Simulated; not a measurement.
{"formula": "La3AgGeTe7", "space_group": "P6_3", "property": "band gap under pressure", "method": {"name": "r²SCAN+rVV10, from cells of slightly less and more volume with the shape and atoms relaxed, at 0 K", "program": "dft", "known_error": "In our tests of r²SCAN on nine mostly stiff crystals without moments, the gap's dE/d ln V was on average 1.0 eV from the measured one and its dE/dP 7 meV per GPa, though a soft crystal's error per GPa can be many times that."}, "notes": ["The slopes leave out spin–orbit coupling, which can change them.", "The remaining notes are on the crystal's structure and ground state.", "r²SCAN+rVV10 puts Cu's and Ag's filled d levels too high, so such a compound's gap is typically 0.6 to 1.1 eV too narrow, and can close.", "With spin–orbit coupling a gap in r²SCAN+rVV10 is usually too narrow, so it needn't be nearer the real one than the gap without."], "caution": "The crystal's structure or ground state is in some doubt; see the notes after the results.", "values": {"gap_slope_with_pressure_meV_per_GPa": -61.9, "gap_slope_with_log_volume_eV": 2.85, "least_direct_gap_slope_with_log_volume_eV": 1.81, "hydrostatic_bulk_modulus_GPa": 46.1}, "structure": {"cell": {"a": 11.553, "c": 6.587}, "sites": [["Ag", "2a", 0, 0, 0], ["La", "6c", 0.1305, 0.3562, 0.0337], ["Ge", "2b", "1/3", "2/3", 0.621], ["Te", "2b", "1/3", "2/3", 0.2329], ["Te", "6c", 0.0987, 0.2679, 0.5202], ["Te", "6c", 0.0965, 0.5791, 0.7795]], "relaxed_in": "r²SCAN+rVV10", "starting_structure": "a guess, made by putting other elements into another crystal's structure, and relaxing or resizing it with learned potentials"}, "ground_state": {"method": "r²SCAN+rVV10", "program": "dft", "energy_above_hull_meV_per_atom": 4, "band_gap_eV": 0.69, "band_gap_with_spin_orbit_eV": 0.48, "magnetic_order": "none"}, "notes_on_the_results": {"notes": ["With 2% less and more volume (steps of 0.02 in ln V), and the shape and atoms relaxed, the pressure changes by +0.96 and −0.88 GPa, which is a bulk modulus of 46.1 GPa. Each 1% of volume changes a by 0.33% and c by 0.33%.", "The r²SCAN+rVV10 gap changes by −59 meV when squeezed and by +56 meV when stretched, so dE/d ln V is 2.85 eV and dE/dP is −61.9 meV per GPa.", "The least direct gap changes by −36 meV when squeezed and by +36 meV when stretched, so its dE/d ln V is 1.81 eV and its dE/dP is −39.2 meV per GPa.", "The remaining notes are on the crystal's structure and ground state.", "The ground state's band edges weren't searched for again with spin–orbit coupling, so its gap with that may be too wide."]}, "run_times": {"this_property": ["r²SCAN+rVV10 relaxation in a fixed cell, 5 runs (24 atoms, 96 k-points): from 32 s to 1.9 min (both of those: 3 steps) on 16 vCPUs, summing to 6.6 min.", "r²SCAN+rVV10 single point with band energies, 3 runs (24 atoms, 45 k-points, bands at 34 k-points): 24 to 70 s each on 16 vCPUs, summing to 2.5 min.", "Together these used 2.4 vCPU-hours."]}}